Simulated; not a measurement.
{"formula": "Ba6Ti5OS15", "space_group": "C222_1", "property": "electric field gradients and quadrupole couplings", "method": {"name": "r²SCAN", "program": "dft", "known_error": "In our tests on 74 crystals, 83 quadrupole couplings of various elements lay typically 10% from the measured ones, and within 25% four times in five, though small ones can be far off."}, "notes": ["The gradients are for atoms at rest. Vzz is the tensor's principal value of largest size. A coupling is the size of eQVzz/h, for the isotope's tabulated quadrupole moment Q (Stone, IAEA, INDC(NDS)-0833, 2021). A site's number counts its element's sites in the structure's order."], "caution": "Some of these results are doubtful; see the notes after them.", "values": {"sites": {"Ba1": {"Vzz_1e21_V_per_m2": 6.45, "asymmetry": 0.25, "isotope": "137Ba", "quadrupole_coupling_size_MHz": 36.8, "highest_NQR_line_MHz": 18.6}, "Ba2": {"Vzz_1e21_V_per_m2": -3.84, "asymmetry": 0.44, "isotope": "137Ba", "quadrupole_coupling_size_MHz": 21.9, "highest_NQR_line_MHz": 11.3}, "Ba3": {"Vzz_1e21_V_per_m2": 3.12, "asymmetry": 0.88, "isotope": "137Ba", "quadrupole_coupling_size_MHz": 17.8, "highest_NQR_line_MHz": 9.98}, "Ti1": {"Vzz_1e21_V_per_m2": -2.15, "asymmetry": 0.22, "Vzz_axis": "at 47° to its shortest bond (to S)", "isotope": "49Ti", "quadrupole_coupling_size_MHz": 12.8, "highest_NQR_line_MHz": 2.73}, "Ti2": {"Vzz_1e21_V_per_m2": 2.13, "asymmetry": 0.67, "Vzz_axis": "at 89° to its shortest bond (to O)", "isotope": "49Ti", "quadrupole_coupling_size_MHz": 12.7, "highest_NQR_line_MHz": 2.6}, "Ti3": {"Vzz_1e21_V_per_m2": 2.3, "asymmetry": 0.43, "Vzz_axis": "at 54° to its shortest bond (to S)", "isotope": "49Ti", "quadrupole_coupling_size_MHz": 13.8, "highest_NQR_line_MHz": 2.89}, "O": {"Vzz_1e21_V_per_m2": -1.77, "asymmetry": 0.25, "isotope": "17O", "quadrupole_coupling_size_MHz": 1.1, "highest_NQR_line_MHz": 0.325}, "S1": {"Vzz_1e21_V_per_m2": 5.97, "asymmetry": 0.6, "isotope": "33S", "quadrupole_coupling_size_MHz": 10.0, "highest_NQR_line_MHz": 5.3}, "S2": {"Vzz_1e21_V_per_m2": -4.55, "asymmetry": 0.18, "isotope": "33S", "quadrupole_coupling_size_MHz": 7.63, "highest_NQR_line_MHz": 3.84}, "S3": {"Vzz_1e21_V_per_m2": 4.03, "asymmetry": 0.19, "isotope": "33S", "quadrupole_coupling_size_MHz": 6.76, "highest_NQR_line_MHz": 3.4}, "S4": {"Vzz_1e21_V_per_m2": -2.81, "asymmetry": 0.77, "isotope": "33S", "quadrupole_coupling_size_MHz": 4.72, "highest_NQR_line_MHz": 2.58}, "S5": {"Vzz_1e21_V_per_m2": 2.88, "asymmetry": 0.42, "isotope": "33S", "quadrupole_coupling_size_MHz": 4.84, "highest_NQR_line_MHz": 2.49}, "S6": {"Vzz_1e21_V_per_m2": -2.69, "asymmetry": 0.56, "isotope": "33S", "quadrupole_coupling_size_MHz": 4.51, "highest_NQR_line_MHz": 2.37}, "S7": {"Vzz_1e21_V_per_m2": -1.5, "asymmetry": 0.35, "isotope": "33S", "quadrupole_coupling_size_MHz": 2.51, "highest_NQR_line_MHz": 1.28}, "S8": {"Vzz_1e21_V_per_m2": -2.8, "asymmetry": 0.54, "isotope": "33S", "quadrupole_coupling_size_MHz": 4.7, "highest_NQR_line_MHz": 2.46}}}, "structure": {"cell": {"a": 6.742, "b": 15.74, "c": 23.926}, "sites": [["Ba", "8c", 0.1954, 0.1444, 0.0172], ["Ba", "8c", 0.2042, 0.3914, 0.836], ["Ba", "8c", 0.2179, 0.0986, 0.8223], ["Ti", "4a", 0.6715, 0, 0], ["Ti", "8c", 0.1915, 0.2431, 0.1955], ["Ti", "8c", 0.2346, 0.3713, 0.0948], ["O", "4b", 0, 0.2562, 0.25], ["S", "4b", 0, 0.7561, 0.25], ["S", "8c", 0.0253, 0.2615, 0.3837], ["S", "8c", 0.0469, 0.2365, 0.6096], ["S", "8c", 0.0509, 0.0139, 0.5726], ["S", "8c", 0.0497, 0.4832, 0.4264], ["S", "8c", 0.1986, 0.347, 0.994], ["S", "8c", 0.2082, 0.0993, 0.1966], ["S", "8c", 0.2125, 0.4118, 0.1911]], "relaxed_in": "r²SCAN", "starting_structure": "a calculated one from the Materials Project"}, "ground_state": {"method": "r²SCAN", "program": "dft", "energy_above_hull_meV_per_atom": 0, "magnetic_order": "none"}, "notes_on_the_results": {"notes": ["Where the asymmetry is near 1, Vzz's sign and axis say little.", "The remaining notes are on the crystal's structure and ground state.", "At its size, the gap in r²SCAN is typically 20 to 40% too narrow, by our tests, and can be under half the real one."]}, "run_times": {"this_property": ["r²SCAN single point with electric field gradients (54 atoms, 40 k-points): 73 s on 16 vCPUs (AMD EPYC)."]}}